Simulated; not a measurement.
{"formula": "CaAlTaO5", "space_group": "C2/c", "property": "vacancy", "of": {"defect": "Ta vacancy", "charge": 0}, "method": {"name": "r²SCAN supercell, relaxed in a fixed cell", "program": "dft", "known_error": "In 25 pure metals the vacancy's energy was 0.3 eV from the measured one on average and up to 1.1 eV off, and five vacancies other than O's in compounds with a gap were 0.2 to 1.1 eV too low; no alloy or metallic compound was checked, and of magnetic compounds only two oxides, whose O vacancies were 0.3 and 0.9 eV too high."}, "notes": ["It is in a supercell of 80 atoms that repeats every 10.3 Å.", "In the compound the chemical potential of Ta is at most its element's, and wherever it is lower, the vacancy costs less by as much.", "Only the neutral defect was calculated, though in a crystal with a gap a charged one may cost less.", "The values leave out spin–orbit coupling.", "The remaining notes are on the crystal's structure and ground state.", "In a wide-gap oxide of Ti, V, Nb, Ta, Mo or W, the gap in r²SCAN is typically 0 to 15% below the measured edge of absorption, by our tests."], "caution": "Some of these results are doubtful; see the notes after them.", "values": {"formation_energy_with_its_atom_put_in_its_element_eV": 17.09, "the_same_with_no_atom_moved_eV": 20.81, "element_as": "bcc Ta (space group Im-3m)", "change_of_net_moment_muB": 1.0}, "structure": {"cell": {"a": 6.719, "b": 8.939, "c": 7.368, "beta": 114.4}, "sites": [["Ca", "4e", 0, 0.3325, 0.25], ["Al", "4e", 0, 0.6835, 0.25], ["Ta", "4a", 0, 0, 0], ["O", "4e", 0, 0.0744, 0.25], ["O", "8f", 0.1037, 0.2038, 0.6128], ["O", "8f", 0.1913, 0.4419, 0.9127]], "relaxed_in": "r²SCAN", "starting_structure": "a calculated one from the Materials Project"}, "ground_state": {"method": "r²SCAN", "program": "dft", "energy_above_hull_meV_per_atom": 7, "magnetic_order": "none"}, "notes_on_the_results": {"notes": ["Relaxing moves the nearest atoms: 6 O by between 1.24 Å inwards and 0.61 Å outwards. That counts only the distance from the site, and the whole move is up to 2.23 Å. The distances that shorten by 0.4 Å or more, to under 3.6 Å, are 1 Ca–O from 2.72 to 2.19 Å, 1 Al–O from 3.40 to 1.83 Å, 1 Al–Ta from 3.38 to 2.86 Å, 1 O–O from 2.80 to 1.30 Å, 1 Ca–O from 3.38 to 2.39 Å, 1 Ca–Ca from 4.10 to 3.54 Å and 22 more, which may include new bonds. Further out, 1 Al and 1 O move by 0.7 to 0.9 Å.", "The crystal's gap in r²SCAN is 4.49 eV, and the vacancy leaves 3.0 electrons in it, about 0.6 eV above the valence band, and 1.0 empty states in it, about 1.4 eV above the valence band, and 1.0 empty states in it, about 4.0 eV above the valence band. Further empty levels lie down to about 0.2 eV under the conduction band, and further filled levels lie up to about 0.2 eV above the valence band.", "Many real oxides, nitrides and halides trap a hole on one or two anions beside a cation's vacancy, and a functional without exact exchange tends to spread it. So such a vacancy's empty levels may lie much deeper in the gap, and nothing here shows that it is a shallow acceptor.", "A learned potential (PET-OMat) gave DFT its first guess. It also pushed the atoms around this vacancy to look for other minima, and the lowest that it reached in that way led DFT to the form that counts. Such a search can miss a still lower one. Nine further starting structures for DFT had a new bond or two between the vacancy's anions, or one anion moved into the empty site. Those gave no clearly lower form. Also relaxed: the same site from a starting structure with bonded anions, 0.06 eV higher (its largest move is O's 1.71 Å, its shortest new contact is O–O at 1.29 Å and its highest filled level lies about 0.8 eV above the valence band); the same site from a starting structure with an anion in the empty site, 0.22 eV higher (its largest move is O's 1.71 Å, its shortest new contact is O–O at 1.29 Å and its highest filled level lies about 0.8 eV above the valence band); the same site from a starting structure with bonded anions, 0.46 eV higher (its largest move is O's 1.57 Å, its shortest new contact is O–O at 1.42 Å and its highest filled level lies about 0.6 eV above the valence band); the same site from a starting structure with bonded anions, 0.66 eV higher; the same site from a starting structure with bonded anions, 1.37 eV higher; the same site from a starting structure with bonded anions, 1.41 eV higher; the same site from the undistorted crystal, 2.55 eV higher."]}, "run_times": {"this_property": ["The learned potential PET-OMat, relaxations of a supercell with a vacancy (79 atoms, 1 defect position): 76 s on 16 vCPUs (Intel Xeon).", "r²SCAN relaxation in a fixed cell, 23 runs (8 k-points): from 43 s (79 atoms, 12 steps) to 2.5 min (79 atoms, spin-polarised, 12 steps) on 16 vCPUs, summing to 31 min.", "r²SCAN single point, 25 runs (79 atoms, spin-polarised): from 25 s (8 k-points) to 1.8 min (3×3×3 k-mesh) on 16 vCPUs (AMD EPYC), summing to 19 min.", "r²SCAN single point, 2 runs (16 atoms): 14 s (40 k-points) and 24 s (135 k-points) on 4 vCPUs (AMD EPYC).", "Together these used 14 vCPU-hours.", "Its runs, timed or not, include those on the perfect crystal, but not any shared ones behind its element's energy."]}}